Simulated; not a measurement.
{"formula": "Sc2HfZr3N6", "space_group": "C2/m", "property": "Bader charges", "method": {"name": "r²SCAN, with Bader's analysis of the density", "program": "our DFT code", "known_error": "In our tests on over 100 crystals, our DFT code's and VASP's mean charges of an element differed by 0.01 e in the median, and by about 0.3 e at most, in perchlorates, where our DFT code's match a calculation with all the electrons."}, "notes": ["A Bader charge is not an oxidation state: in a salt it's usually smaller, and in an alloy it also counts how the atoms share the space.", "Our own script averages the atoms' charges, and gives any maximum of the density on a bond between two like atoms of a non-metal or metalloid to those atoms.", "Electrons between the atoms, as in an electride, count as an atom's unless the density has a maximum there.", "The values leave out spin–orbit coupling."], "values": {"mean_charges_e": {"Sc": 1.78, "Hf": 2.17, "Zr": 2.01, "N": -1.96}, "mean_basin_volumes_Å3": {"Sc": 8.8, "Hf": 10.9, "Zr": 11.4, "N": 13.0}}, "structure": {"cell": {"a": 5.557, "b": 9.627, "c": 5.578, "beta": 109.36}, "sites": [["Sc", "4g", 0, 0.3331, 0], ["Hf", "2a", 0, 0, 0], ["Zr", "2d", 0, 0.5, 0.5], ["Zr", "4h", 0, 0.1691, 0.5], ["N", "4i", 0.2487, 0, 0.7532], ["N", "8j", 0.2468, 0.1657, 0.2441]], "relaxed_in": "r²SCAN", "starting_structure": "a calculated one from the Alexandria database"}, "ground_state": {"method": "r²SCAN", "program": "our DFT code", "energy_above_hull_meV_per_atom": 10, "magnetic_order": "none"}, "run_times": {"this_property": ["Our DFT code, r²SCAN single point with Bader charges (12 atoms, 600 k-points): 15 s on 16 vCPUs (AMD EPYC)."]}}